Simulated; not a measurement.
{"formula": "Th2PuP3", "space_group": "Immm", "property": "orbital make-up of the electronic states", "method": {"name": "r²SCAN, with Löwdin's projections of the states", "program": "our DFT code", "known_error": "In our tests on 61 crystals, our DFT code and VASP agreed within 0.05 eV on a centre and 1 point on a share nine times in ten, but another choice of orbitals often changes a share by 10 to 60% of itself, and typically moves a centre by 0.1 eV, or by 0.3 for an early metal's d and 0.7 for a metal's p."}, "notes": ["Our DFT code projects the states on free atoms' orbitals, made orthogonal by Löwdin's method, and our own script averages over energy, so counts and shares are approximate.", "A shell's centre is the mean energy of the middle 80% of its filled states, over all its element's atoms, and its marks are the means around their 10% and 90% points. Its count includes its share of the bonds, so a formally empty shell has one too.", "Energies are from the Fermi level, and states are counted down to −12 eV, or −17 for Th 6d, Pu 6d and P 3p. A shell may have gaps between its marks, so its centre is a mean and needn't be a level. Weight in a distant band can pull a mark far out, and the centre too.", "In reality the 5f states of Pu are much changed by spin–orbit coupling and by correlation, which are left out, so their figures are only a rough guide.", "Densities of states are of both spins, and are converged to about 5%, except beside narrow peaks and in dips. Those at the Fermi level are averaged over about 0.1 eV, so beside a steep edge they take in its tail.", "The rest of the states lies in shells that aren't named, such as most elements' outer s, or in no orbital, as between the atoms. Most metals' empty p shells aren't projected on, so their neighbours' counts and shares take in part of that weight.", "The d shells of Th and Pu are wide enough to take in part of the neighbours' states, so their weight in the filled states and at the Fermi level can be too high.", "The f shell of Th is empty in the free atom, so its count is mixed in from other states, and its weight in the filled states and at the Fermi level depends much on the projection.", "These states are calculated without spin–orbit coupling, which would split Th 5f and Th 6d.", "The remaining notes are on the crystal's structure and ground state.", "A partly filled 5f shell has several states in r²SCAN, and a calculation can end in one that is up to 0.1 eV per atom above the lowest, with another gap and another ranking of the magnetic orders. In our tests, r²SCAN's volumes for metals with moments on plutonium ran from 6% too small to 10% too large.", "The ground state's moments on plutonium are the spins alone, without the orbital moments that spin–orbit coupling brings. The real moments on plutonium, and their order, may be quite different, and in many such metals they vanish.", "DFT can miss strong correlation in the 5f bands of plutonium, so the real states at the Fermi level may be quite different.", "r²SCAN can give a metal moments that are too large, or that the real one lacks, and can choose the wrong order."], "structure": {"cell": {"a": 4.133, "b": 5.842, "c": 12.351}, "sites": [["Th", "4i", 0, 0, 0.3336], ["Pu", "2a", 0, 0, 0], ["P", "2d", 0.5, 0, 0.5], ["P", "4j", 0.5, 0, 0.1645]], "relaxed_in": "r²SCAN", "starting_structure": "a calculated one from the Alexandria database"}, "values": {"filled_shells": {"Th 6d": {"electrons_per_atom": 2.6, "centre_eV": null, "lower_mark_eV": null, "upper_mark_eV": -0.7}, "Th 5f": {"electrons_per_atom": 0.5, "centre_eV": -2.16, "lower_mark_eV": -5.6, "upper_mark_eV": -0.3}, "Pu 6d": {"electrons_per_atom": 2.3, "centre_eV": null, "lower_mark_eV": null, "upper_mark_eV": -0.8}, "Pu 5f": {"electrons_per_atom": 5.4, "centre_eV": -1.03, "lower_mark_eV": -2.1, "upper_mark_eV": -0.2}, "P 3p": {"electrons_per_atom": 3.6, "centre_eV": -2.99, "lower_mark_eV": -4.3, "upper_mark_eV": -2.1}}, "states_at_the_fermi_level_per_eV_per_atom": 0.5, "mean_states_per_eV_per_atom_in_ranges_from_the_fermi_level": {"−1.5 to 0 eV": 0.74, "−0.3 to 0 eV": 0.7, "0 to 0.3 eV": 0.93, "0 to 1.5 eV": 0.86}, "shares_at_the_fermi_level_percent": {"Pu 5f": 51, "Th 6d": 20, "Th 5f": 12, "Pu 6d": 8, "P 3p": 7, "the rest": 2}, "states_at_the_fermi_level_per_eV_per_atom_of_its_element": {"Th 6d": 0.29, "Th 5f": 0.18, "Pu 6d": 0.25, "Pu 5f": 1.52, "P 3p": 0.072}}, "ground_state": {"method": "r²SCAN", "program": "our DFT code", "energy_above_hull_meV_per_atom": 8, "magnetic_order": "antiferromagnetic"}, "notes_on_the_results": {"notes": ["Part of Th 6d lies far down, among the s bands, which pull its lower mark down to −8.9 eV, and can pull its centre too, which comes out at −3.28 eV, so neither is given as a value.", "Part of Pu 6d lies far down, among the s bands, which pull its lower mark down to −10.2 eV, and can pull its centre too, which comes out at −3.69 eV, so neither is given as a value.", "Within 1.5 eV of the Fermi level the density of states, per eV and atom and averaged over about 0.1 eV, is highest (1.28) at −1.00 eV. It stays above half of that from −1.38 to −0.83 eV. Within 1.5 eV of the Fermi level it is lowest (0.35) at −0.60 eV."]}, "run_times": {"this_property": ["Our DFT code, r²SCAN single point with density of states (12 atoms, 162 k-points, 1,056-point k-mesh for the density of states, spin-polarised): 2.2 min on 16 vCPUs (Intel Xeon)."]}}